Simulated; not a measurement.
{"material": "amorphous SiO₂/largely crystalline HfO₂ with an oxide layer of 75% Zr and 25% Hg", "family": "dipole layers between amorphous silica and largely crystalline hafnia", "design": {"dopant": "Zr", "codopant": "Hg", "share": 25}, "added_cations_1e14_per_cm2": {"Hg": 1.81, "Zr": 5.44}, "method": "Learned potentials made this structure. NEP89 quenched the two films, and PET-MAD relaxed them, and then, with every mass set to 25 u, melted the middle of the stack at 5000 K, held it at 3200 K for 4.5 ps, cooled it to 1400 K in 9 ps and then to 100 K, and relaxed it. r²SCAN at 500 eV (PAW, Γ point, dipole correction) then relaxed it for up to 12 steps, towards 0.12 eV/Å. Atoms tagged 0 stayed where the potentials put them, and those tagged 2 moved as one body. The undoped stacks' and crystalline oxides' values were calculated beforehand in the DFT code, with the same PAW files. A threshold shift is the vacuum step of a blank, which is the same stack with a layer of HfO₂, less this stack's.", "check_against_measurements": "This method missed its check: for six elements, differences between mean shifts were 0.32 V off, where 0.25 was allowed and predicting no change gives 0.44. That supports a large change's direction, and not its size. The other quantities are unchecked. No measured shift was compared for Hg. No measured shift was compared for Zr.", "limits": "There is no silicon channel, gate metal or fixed charge, and the layer was put at the interface by hand. The potentials have no explicit long-range electrostatics. PET-MAD's energies favour large dipoles more than r²SCAN's do, so it probably exaggerates differences between layers. The slab's free faces can set its gap. The melt's height is fixed by an assumed volume for each oxide, which the added thickness mostly repeats.", "note": "This is one small glass. Its step scatters from glass to glass by 0.6 to 1.2 V, depending on the layer, so only the mean of many is a prediction. A state's shares are as the DFT code divides it among the atoms, and another division would give other shares.", "zero_of_the_shifts": "The blank only adds HfO₂ to HfO₂, which should shift nothing, yet its vacuum step lies 0.26 ± 0.05 V from that of the stack with no layer, for an unknown cause. So the zero of these shifts is unsure by about that much, and those from the blank were mostly more negative than the measured ones.", "threshold_shift_of_all_cells_V": {"mean": -0.465, "standard_error": 0.078, "cells": 104, "mean_from_the_stack_with_no_layer": -0.166}, "r2SCAN": {"vacuum_step_hafnia_less_silica_eV": -1.088, "slab_gap_eV": 3.255, "highest_filled_state_shares": {"O": 0.95, "Si": 0.0, "Hf": 0.05, "Zr": 0.0, "Hg": 0.0}, "lowest_empty_state_shares": {"O": 0.4, "Si": 0.08, "Hf": 0.01, "Zr": 0.03, "Hg": 0.48}, "threshold_shift_V": -0.471, "largest_force_left_eV_per_angstrom": 0.076, "dopants": {"Hg": {"effective_coordination_number": 1.54, "oxygen_bond_angstrom": 2.242, "share_of_its_oxygens_on_Si": 1.0, "share_of_its_oxygens_on_Hf": 0.0}, "Zr": {"effective_coordination_number": 4.66, "oxygen_bond_angstrom": 2.036, "share_of_its_oxygens_on_Si": 0.61, "share_of_its_oxygens_on_Hf": 0.46}}, "Si_O_Si_bridges": 37, "oxygens_on_one_Si": 21, "O_O_bonds": 1}, "structure_from_the_learned_potentials": {"cell_angstrom": [10.5, 10.5, 29.0], "elements": "O O Si O O O O Si Si O O Si O O O Si O O Si Si Si O O Si O O O Si O O Si Si O O O O O Si Si O O O Si Si O O Si O O Si O O O O O O O O O Si O Si Si O O O O Si Si O O Si O Hf O Hf O Hf Hf O O Hf Hf O O O O Hf O O O O O O O Hf O Hf O Hf O Hf O O Hf O O Hf O O O Hf O Hf O O O O O Hf O O O Hf O O O O Hf Hf O Hf Hf Hf O O O Hf O O O O O Hf O Zr O Zr O Hg Zr Zr O O Hg O O O O O O O O O Zr Zr", "tags": "0111010001010011100100100000110011000100101011101110101000011010111101111122111211212222112221121111121221112222222211111211121212211212222112221111111111111111111111", "positions_angstrom": [[2.293, 9.936, 7.123], [7.965, 0.667, 9.862], [2.91, 7.243, 11.261], [3.621, 3.49, 10.852], [10.026, 10.475, 7.328], [0.027, 7.661, 16.557], [7.614, 9.796, 6.019], [3.198, 8.731, 6.528], [0.568, 2.601, 8.596], [4.378, 9.702, 13.262], [9.346, 1.275, 5.231], [3.231, 0.341, 13.683], [1.461, 1.271, 8.604], [9.196, 4.045, 5.362], [5.475, 0.23, 10.571], [6.89, 6.364, 9.555], [3.905, 8.285, 10.615], [6.15, 9.936, 8.175], [1.002, 10.329, 8.022], [7.559, 6.371, 14.109], [3.392, 6.002, 7.404], [3.493, 7.612, 7.681], [7.286, 4.856, 13.626], [0.441, 7.893, 5.728], [5.853, 1.203, 6.213], [0.282, 7.858, 7.37], [1.754, 5.787, 7.471], [6.083, 5.442, 6.67], [6.479, 7.558, 10.449], [2.525, 8.866, 15.925], [0.398, 6.431, 8.18], [9.341, 2.633, 6.152], [8.434, 7.004, 12.873], [8.478, 6.272, 15.426], [2.081, 8.043, 5.456], [0.166, 2.857, 7.054], [4.703, 9.292, 6.046], [2.926, 4.425, 9.724], [6.062, 10.117, 6.558], [10.09, 9.16, 5.147], [2.946, 4.378, 13.25], [6.029, 2.026, 8.674], [2.934, 5.927, 13.88], [9.2, 10.286, 5.923], [0.857, 9.408, 9.369], [1.515, 3.778, 9.237], [0.364, 8.286, 10.395], [9.614, 5.577, 7.584], [7.968, 2.583, 11.77], [3.74, 3.134, 12.453], [9.788, 2.514, 9.625], [6.267, 6.156, 8.113], [2.668, 5.881, 10.401], [4.55, 5.86, 6.203], [1.471, 7.973, 11.532], [10.116, 6.56, 5.216], [7.469, 5.895, 5.897], [5.995, 3.833, 6.674], [8.076, 2.392, 7.131], [6.432, 0.594, 9.338], [3.703, 0.688, 15.19], [9.087, 5.544, 6.008], [8.886, 1.694, 10.758], [3.85, 4.76, 8.374], [9.398, 8.55, 10.972], [0.914, 2.346, 14.439], [7.867, 5.226, 9.92], [1.146, 3.034, 15.94], [6.465, 2.39, 7.156], [6.266, 7.335, 14.306], [0.221, 6.783, 9.705], [8.702, 8.554, 12.442], [9.501, 1.969, 20.064], [6.652, 3.206, 17.633], [4.649, 0.473, 21.844], [8.141, 1.734, 23.423], [3.077, 1.658, 12.712], [10.21, 8.641, 18.433], [4.722, 5.375, 19.727], [6.387, 2.886, 23.852], [8.009, 4.67, 17.904], [0.86, 8.426, 14.915], [9.887, 4.32, 22.32], [8.584, 1.497, 14.376], [4.648, 5.722, 21.838], [9.894, 0.444, 23.797], [1.137, 0.478, 21.839], [4.643, 6.982, 23.42], [9.836, 9.085, 13.484], [1.461, 6.562, 14.224], [9.896, 8.135, 23.85], [8.144, 8.45, 22.036], [4.646, 8.449, 22.031], [6.145, 1.842, 19.208], [10.335, 2.406, 18.919], [4.642, 1.735, 23.423], [6.567, 2.886, 15.723], [4.872, 8.463, 18.983], [1.26, 5.509, 17.711], [9.649, 5.7, 16.868], [3.435, 9.519, 20.165], [1.138, 1.735, 23.421], [5.252, 8.147, 17.072], [1.138, 3.202, 22.03], [1.14, 6.986, 23.416], [2.869, 4.649, 20.214], [6.148, 6.927, 19.627], [7.949, 0.541, 19.454], [6.397, 0.444, 23.794], [4.64, 3.196, 22.028], [2.89, 5.693, 23.782], [9.894, 9.572, 22.323], [8.136, 5.728, 21.839], [2.889, 4.316, 22.317], [8.138, 3.201, 22.032], [1.132, 5.726, 21.836], [10.312, 3.945, 16.131], [6.464, 4.39, 20.172], [8.469, 9.757, 17.948], [8.357, 0.402, 16.155], [3.632, 6.776, 18.726], [2.891, 8.132, 23.848], [4.799, 4.415, 17.881], [4.444, 0.856, 19.806], [2.724, 1.744, 19.73], [6.391, 5.693, 23.796], [9.835, 4.89, 20.173], [6.391, 8.134, 23.853], [0.888, 0.957, 19.747], [6.396, 9.568, 22.325], [8.149, 0.477, 21.841], [1.131, 5.686, 19.716], [7.977, 5.742, 19.705], [6.389, 4.319, 22.322], [8.066, 1.7, 17.662], [9.888, 2.886, 23.85], [2.891, 0.443, 23.79], [8.142, 6.982, 23.424], [2.89, 2.884, 23.848], [6.285, 9.804, 20.051], [1.176, 10.084, 18.278], [1.143, 8.452, 22.026], [9.887, 5.694, 23.792], [2.894, 9.568, 22.323], [2.479, 3.962, 15.919], [3.218, 5.441, 16.956], [9.796, 9.871, 20.145], [5.284, 8.779, 15.255], [5.244, 2.981, 12.955], [9.309, 4.967, 11.374], [10.359, 0.706, 13.667], [7.065, 2.924, 13.684], [1.511, 1.832, 16.939], [3.832, 6.187, 15.212], [0.334, 4.02, 13.114], [4.309, 10.436, 17.984], [9.003, 6.928, 18.48], [7.325, 9.362, 12.419], [10.23, 10.265, 15.642], [3.576, 6.832, 12.689], [0.859, 7.564, 19.609], [6.747, 10.003, 15.502], [9.954, 0.937, 11.737], [1.737, 10.152, 13.697], [2.647, 0.16, 16.872], [5.484, 9.084, 11.575]]}, "structure_after_r2SCAN": {"cell_angstrom": [10.5, 10.5, 29.0], "elements": "O O Si O O O O Si Si O O Si O O O Si O O Si Si Si O O Si O O O Si O O Si Si O O O O O Si Si O O O Si Si O O Si O O Si O O O O O O O O O Si O Si Si O O O O Si Si O O Si O Hf O Hf O Hf Hf O O Hf Hf O O O O Hf O O O O O O O Hf O Hf O Hf O Hf O O Hf O O Hf O O O Hf O Hf O O O O O Hf O O O Hf O O O O Hf Hf O Hf Hf Hf O O O Hf O O O O O Hf O Zr O Zr O Hg Zr Zr O O Hg O O O O O O O O O Zr Zr", "tags": "0111010001010011100100100000110011000100101011101110101000011010111101111122111211212222112221121111121221112222222211111211121212211212222112221111111111111111111111", "positions_angstrom": [[2.293, 9.936, 7.123], [7.994, 0.611, 9.8], [2.982, 7.191, 11.246], [3.67, 3.395, 10.773], [10.026, 10.475, 7.328], [0.204, 7.463, 16.47], [7.614, 9.796, 6.019], [3.198, 8.731, 6.528], [0.568, 2.601, 8.596], [4.456, 9.606, 13.238], [9.346, 1.275, 5.231], [3.298, 0.246, 13.621], [1.461, 1.271, 8.604], [9.196, 4.045, 5.362], [5.523, 0.213, 10.585], [6.904, 6.295, 9.557], [3.995, 8.204, 10.578], [6.15, 9.936, 8.175], [1.002, 10.329, 8.022], [7.659, 6.209, 14.019], [3.392, 6.002, 7.404], [3.493, 7.612, 7.681], [7.419, 4.679, 13.581], [0.441, 7.893, 5.728], [5.853, 1.203, 6.213], [0.282, 7.858, 7.37], [1.754, 5.787, 7.471], [6.083, 5.442, 6.67], [6.578, 7.528, 10.428], [2.704, 8.739, 15.774], [0.398, 6.431, 8.18], [9.341, 2.633, 6.152], [8.479, 6.863, 12.754], [8.607, 6.174, 15.321], [2.081, 8.043, 5.456], [0.166, 2.857, 7.054], [4.703, 9.292, 6.046], [2.945, 4.381, 9.715], [6.062, 10.117, 6.558], [10.09, 9.16, 5.147], [3.05, 4.263, 13.158], [6.029, 2.026, 8.674], [3.026, 5.795, 13.809], [9.2, 10.286, 5.923], [0.901, 9.384, 9.353], [1.514, 3.774, 9.232], [0.425, 8.257, 10.382], [9.614, 5.577, 7.584], [8.044, 2.455, 11.752], [3.836, 3.014, 12.365], [9.794, 2.482, 9.612], [6.267, 6.156, 8.113], [2.702, 5.819, 10.423], [4.55, 5.86, 6.203], [1.551, 7.945, 11.502], [10.116, 6.56, 5.216], [7.469, 5.895, 5.897], [5.995, 3.833, 6.674], [8.076, 2.392, 7.131], [6.444, 0.59, 9.327], [3.725, 0.665, 15.12], [9.087, 5.544, 6.008], [8.94, 1.585, 10.721], [3.85, 4.76, 8.374], [9.441, 8.503, 10.913], [0.995, 2.185, 14.288], [7.794, 5.09, 9.933], [1.239, 2.848, 15.794], [6.465, 2.39, 7.156], [6.336, 7.126, 14.212], [0.267, 6.749, 9.708], [8.756, 8.426, 12.382], [9.613, 1.711, 19.965], [6.777, 2.984, 17.57], [4.776, 0.209, 21.724], [8.268, 1.47, 23.303], [3.176, 1.537, 12.613], [10.352, 8.403, 18.342], [4.847, 5.115, 19.616], [6.514, 2.622, 23.732], [8.146, 4.448, 17.776], [0.985, 8.287, 14.831], [10.014, 4.056, 22.201], [8.648, 1.285, 14.323], [4.775, 5.458, 21.718], [10.021, 0.18, 23.677], [1.264, 0.214, 21.72], [4.77, 6.718, 23.3], [9.923, 8.911, 13.406], [1.543, 6.403, 14.138], [10.023, 7.871, 23.73], [8.271, 8.186, 21.917], [4.772, 8.185, 21.912], [6.271, 1.594, 19.137], [10.443, 2.128, 18.807], [4.768, 1.47, 23.303], [6.643, 2.709, 15.66], [4.991, 8.188, 18.884], [1.375, 5.267, 17.6], [9.772, 5.516, 16.739], [3.555, 9.257, 20.05], [1.265, 1.471, 23.302], [5.377, 7.843, 16.988], [1.264, 2.938, 21.91], [1.267, 6.721, 23.297], [2.995, 4.383, 20.099], [6.274, 6.67, 19.527], [8.073, 0.29, 19.351], [6.524, 0.18, 23.675], [4.767, 2.932, 21.908], [3.017, 5.429, 23.662], [10.02, 9.308, 22.204], [8.263, 5.464, 21.72], [3.016, 4.051, 22.198], [8.265, 2.937, 21.912], [1.259, 5.462, 21.717], [10.416, 3.783, 15.962], [6.6, 4.132, 20.035], [8.598, 9.514, 17.847], [8.429, 0.135, 16.067], [3.742, 6.514, 18.647], [3.018, 7.868, 23.728], [4.916, 4.161, 17.775], [4.584, 0.586, 19.684], [2.858, 1.469, 19.528], [6.518, 5.429, 23.676], [9.966, 4.641, 20.056], [6.518, 7.87, 23.734], [1.016, 0.704, 19.639], [6.523, 9.304, 22.206], [8.276, 0.213, 21.721], [1.262, 5.436, 19.606], [8.111, 5.493, 19.582], [6.516, 4.055, 22.202], [8.152, 1.449, 17.553], [10.015, 2.622, 23.73], [3.018, 0.179, 23.67], [8.269, 6.718, 23.304], [3.017, 2.62, 23.728], [6.406, 9.547, 19.941], [1.287, 9.866, 18.143], [1.27, 8.188, 21.906], [10.014, 5.43, 23.672], [3.021, 9.304, 22.203], [2.578, 3.771, 15.767], [3.329, 5.199, 16.86], [9.929, 9.61, 20.037], [5.319, 8.517, 15.194], [5.343, 2.873, 12.858], [9.325, 4.819, 11.305], [10.425, 0.551, 13.584], [7.144, 2.748, 13.651], [1.57, 1.654, 16.808], [3.924, 6.031, 15.144], [0.463, 3.913, 12.976], [4.453, 10.178, 17.862], [9.13, 6.707, 18.381], [7.395, 9.266, 12.413], [10.325, 10.066, 15.536], [3.66, 6.767, 12.665], [1.0, 7.315, 19.492], [6.785, 9.76, 15.444], [10.023, 0.79, 11.643], [1.819, 10.027, 13.607], [2.772, 0.017, 16.795], [5.559, 9.035, 11.543]]}, "run_times": ["melt and quench of 2 cells with the learned potential PET-MAD, 64 runs (166 atoms): 2,075 to 6,027 s each on 4 vCPUs (AMD EPYC, Intel Xeon).", "r²SCAN relaxation, 120 runs (166 atoms): 161 to 1,134 s each on 16 vCPUs (AMD EPYC, Intel Xeon).", "HSE06 single point, 3 runs (166 atoms): 475 to 554 s each on 16 vCPUs (AMD EPYC)."]}